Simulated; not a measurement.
{"formula": "C12H9BrClN3O4", "space_group": "P-1", "property": "orbital make-up of the electronic states", "method": {"name": "r²SCAN+rVV10, with Löwdin's projections of the states", "program": "our DFT code", "known_error": "In our tests on 61 crystals, our DFT code and VASP agreed within 0.05 eV on a centre and 1 point on a share nine times in ten, but another choice of orbitals often changes a share by 10 to 60% of itself, and typically moves a centre by 0.1 eV, or by 0.3 for an early metal's d and 0.7 for a metal's p."}, "notes": ["Our DFT code projects the states on free atoms' orbitals, made orthogonal by Löwdin's method, and our own script averages over energy, so counts and shares are approximate.", "A shell's centre is the mean energy of the middle 80% of its filled states, over all its element's atoms, and its marks are the means around their 10% and 90% points. Its count includes its share of the bonds, so a formally empty shell has one too.", "Energies are from the valence-band top, and states are counted down to −12 eV. A shell may have gaps between its marks, so its centre is a mean and needn't be a level. Weight in a distant band can pull a mark far out, and the centre too.", "The shares of the highest filled and the lowest empty state are means over any states that are degenerate with them. Those within 0.3 eV can differ, since a flatter band nearby can outweigh that state.", "The rest of the states lies in shells that aren't named, such as most elements' outer s, or in no orbital, as between the atoms.", "These states are calculated without spin–orbit coupling, which would split Br 4p.", "The remaining notes are on the crystal's structure and ground state.", "In a crystal of molecules, the gap in r²SCAN+rVV10 was typically 35 to 45% narrower than by G₀W₀ in our tests."], "caution": "Some of these results are doubtful; see the notes after them.", "values": {"filled_shells": {"C 2p": {"electrons_per_atom": 2.6, "centre_eV": -5.24, "lower_mark_eV": -9.7, "upper_mark_eV": -1.2}, "H 1s": {"electrons_per_atom": 0.6, "centre_eV": -6.6, "lower_mark_eV": -10.3, "upper_mark_eV": -3.8}, "O 2p": {"electrons_per_atom": 4.5, "centre_eV": -3.28, "lower_mark_eV": -8.1, "upper_mark_eV": -0.8}, "N 2p": {"electrons_per_atom": 3.2, "centre_eV": -6.44, "lower_mark_eV": -10.0, "upper_mark_eV": -1.3}, "Br 4p": {"electrons_per_atom": 5.0, "centre_eV": -2.49, "lower_mark_eV": -5.7, "upper_mark_eV": -1.0}, "Cl 3p": {"electrons_per_atom": 5.1, "centre_eV": -3.2, "lower_mark_eV": -6.5, "upper_mark_eV": -1.1}}, "shares_within_0.3_eV_of_the_valence_band_top_percent": {"C 2p": 49, "N 2p": 35, "Br 4p": 13, "O 2p": 2, "the rest": 1}, "shares_within_0.3_eV_of_the_conduction_band_bottom_percent": {"O 2p": 43, "C 2p": 29, "N 2p": 25, "the rest": 3}, "shares_of_the_highest_filled_state_percent": {"C 2p": 50, "N 2p": 35, "Br 4p": 12, "O 2p": 1, "the rest": 1}, "shares_of_the_lowest_empty_state_percent": {"O 2p": 41, "C 2p": 31, "N 2p": 25, "the rest": 3}}, "structure": {"cell": {"a": 6.141, "b": 10.003, "c": 11.375, "alpha": 98.09, "beta": 105, "gamma": 94.47}, "sites": [["C", "2i", 0.037, 0.3686, 0.3419], ["C", "2i", 0.0588, 0.1012, 0.8411], ["C", "2i", 0.1061, 0.23, 0.9118], ["C", "2i", 0.1406, 0.7022, 0.6245], ["C", "2i", 0.1739, 0.0601, 0.7549], ["C", "2i", 0.213, 0.6505, 0.8605], ["C", "2i", 0.2724, 0.3204, 0.8937], ["C", "2i", 0.3376, 0.1528, 0.738], ["C", "2i", 0.3464, 0.7462, 0.7084], ["C", "2i", 0.3828, 0.7226, 0.8302], ["C", "2i", 0.387, 0.2851, 0.8048], ["C", "2i", 0.4559, 0.6071, 0.2232], ["H", "2i", 0.0156, 0.2575, 0.9796], ["H", "2i", 0.1112, 0.4523, 0.197], ["H", "2i", 0.1335, 0.9589, 0.7015], ["H", "2i", 0.2273, 0.6258, 0.9519], ["H", "2i", 0.2837, 0.3928, 0.5052], ["H", "2i", 0.3139, 0.4203, 0.9503], ["H", "2i", 0.3556, 0.4675, 0.3854], ["H", "2i", 0.4798, 0.8011, 0.6816], ["H", "2i", 0.4586, 0.2386, 0.102], ["O", "2i", 0.1387, 0.1131, 0.1973], ["O", "2i", 0.2306, 0.956, 0.0736], ["O", "2i", 0.2828, 0.5529, 0.1387], ["O", "2i", 0.4819, 0.4221, 0.6706], ["N", "2i", 0.0127, 0.6045, 0.7754], ["N", "2i", 0.1157, 0.9958, 0.1421], ["N", "2i", 0.2437, 0.4079, 0.4158], ["Br", "2i", 0.0805, 0.7415, 0.4633], ["Cl", "2i", 0.4814, 0.1007, 0.6308]], "relaxed_in": "r²SCAN+rVV10", "starting_structure": "a measured one from the Crystallography Open Database"}, "ground_state": {"method": "r²SCAN+rVV10", "program": "our DFT code", "energy_above_hull_meV_per_atom": 363, "magnetic_order": "none"}, "notes_on_the_results": {"notes": ["What a shell has below the lowest energy that is counted, as in the 2s bands of N, O and F, is left out, so its count can be short. That limit may run through a band here, so the marks and centres of H 1s and N 2p may depend on it.", "The remaining notes are on the crystal's structure and ground state.", "Its volume ends 6% smaller than in the measured structure from which it began. The calculation leaves out thermal and zero-point expansion."]}, "run_times": {"this_property": ["Our DFT code, r²SCAN+rVV10 single point with density of states (60 atoms, 45 k-points, 300-point k-mesh for the density of states): 2.4 min on 16 vCPUs (AMD EPYC)."]}}